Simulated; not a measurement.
{"formula": "Ca4Al3Si", "space_group": "Pmm2", "property": "plasma frequency and Fermi velocity", "method": {"name": "r²SCAN", "program": "The DFT code and BoltzTraP2 26.3.1", "known_error": "In our tests on 28 metals, its plasma frequencies missed the measured ones by 13% in the median and were mostly too high, most of all in the magnets Fe and FeSn, at 1.7 and 2.6 times the measured."}, "notes": ["BoltzTraP2 interpolated the bands from 1100 irreducible k-points. The sums over the Fermi surface are at 300 K, without spin–orbit coupling. The plasma frequency is Drude's, unscreened. All electrons are taken to have one mean free path λ, which isn't calculated. Correlations that make electrons heavier are left out."], "values": {"plasma_frequency_eV": 3.17, "rms_fermi_velocity_1e5_m_per_s": 3.96, "resistivity_times_mean_free_path_1e-16_ohm_m2": 21.5, "lowest_plasma_frequency_eV": 2.05, "highest_plasma_frequency_eV": 4.0, "resistivity_times_mean_free_path_along_best_axis_1e-16_ohm_m2": 15.8, "resistivity_times_mean_free_path_along_worst_axis_1e-16_ohm_m2": 35.5}, "structure": {"cell": {"a": 4.26, "b": 4.508, "c": 11.36}, "sites": [["Ca", "1a", 0, 0, 0], ["Ca", "1b", 0, 0.5, 0.496], ["Ca", "1c", 0.5, 0, 0.2765], ["Ca", "1d", 0.5, 0.5, 0.7895], ["Al", "1a", 0, 0, 0.7075], ["Al", "1b", 0, 0.5, 0.1995], ["Al", "1c", 0.5, 0, 0.5752], ["Si", "1d", 0.5, 0.5, 0.0722]], "relaxed_in": "r²SCAN", "starting_structure": "a calculated one from the Alexandria database"}, "ground_state": {"method": "r²SCAN", "program": "dft", "energy_above_hull_meV_per_atom": 65, "magnetic_order": "none"}, "notes_on_the_results": {"notes": ["The plasma frequency is 4.00 eV along b, 3.14 along a and 2.05 along c, with a root mean square of 3.17. On their own k-mesh, these sums have 0.67 states per eV and atom at the Fermi level.", "The resistivity times λ is 15.8 × 10⁻¹⁶ Ω m² along b, 20.7 along a and 35.5 along c, with a harmonic mean of 21.5."]}, "run_times": {"this_property": ["r²SCAN single point with band energies (8 atoms, 210 k-points, bands at 72 k-points): 19 s on 4 vCPUs (AMD EPYC).", "r²SCAN single point with band energies, 6 runs (8 atoms, 210 k-points): from 8 s (bands at 168 k-points) to 21 s (bands at 1,100 k-points) on 16 vCPUs (AMD EPYC), summing to 81 s.", "BoltzTraP2, band interpolation and Boltzmann transport, 4 runs (8 atoms): from 3 s (6 bands, 72 irreducible k-points) to 10 s (6 bands, 1,100 irreducible k-points) on 4 vCPUs (AMD EPYC), summing to 20 s.", "Together these used 24 vCPU-minutes."]}}